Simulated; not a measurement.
{"formula": "Ag5SbS4", "space_group": "Cmc2_1", "property": "the gap in a hybrid made for molecules, with unscreened exchange at long range", "method": {"name": "a long-range corrected hybrid, starting from the crystal as relaxed in r²SCAN", "program": "dft", "settings": {"hybrid": "CAM-B3LYP"}, "run_in": "CAM-B3LYP", "as_run": ["The DFT code calculated the crystal as relaxed in r²SCAN, with no atom moved, in CAM-B3LYP, which has 19% exact exchange at short range and 65% at long range, with parameters fitted to molecules."], "in_general": "CAM-B3LYP (Yanai et al., 2004) and LC-ωPBE (Vydrov and Scuseria, 2006) lack a crystal's screening. Spin–orbit coupling and zero-point motion are left out. Allowing for those, in our tests CAM-B3LYP's gaps were 1 to 3 eV too wide in semiconductors and main-group oxides, and LC-ωPBE's 4 to 5, reaching 5 and 7 with partly filled d shells. CAM-B3LYP was within about 1 eV in alkali halides and alkaline-earth fluorides. The DFT code gives the levels and the moments. Our own scripts find the band edges, taking levels between the k-mesh's points from a like hybrid of shorter range."}, "notes": ["The DFT code calculated the crystal as relaxed in r²SCAN, with no atom moved, in CAM-B3LYP, which has 19% exact exchange at short range and 65% at long range, with parameters fitted to molecules."], "structure": {"cell": {"a": 7.79, "b": 12.387, "c": 8.811}, "sites": [["Ag", "4a", 0, 0.1426, 0], ["Ag", "8b", 0.1927, 0.0592, 0.3485], ["Ag", "8b", 0.1845, 0.3776, 0.161], ["Sb", "4a", 0, 0.3267, 0.5645], ["S", "4a", 0, 0.0254, 0.6522], ["S", "4a", 0, 0.4843, 0.9713], ["S", "8b", 0.2318, 0.2659, 0.3974]], "relaxed_in": "r²SCAN", "starting_structure": "a measured one from the Crystallography Open Database"}, "values": {"band_gap_by_CAM-B3LYP_in_eV": 4.22}, "notes_on_the_results": {"notes": ["Band gap (CAM-B3LYP): 4.22 eV, direct, at Γ. r²SCAN's own gap is 1.01 eV, and direct."]}, "run_times": {"this_calculation": ["CAM-B3LYP single point (20 atoms, 45 k-points): 5.7 min on 16 vCPUs (Intel Xeon).", "The DFT code, double-range-separated hybrid single point with band energies (20 atoms, 45 k-points, bands at 5 k-points): 6.0 min on 16 vCPUs (AMD EPYC).", "Together these used 3.1 vCPU-hours."]}}